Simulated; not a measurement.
{"formula": "AuSCl3", "space_group": "C2/c", "property": "orbital make-up of the electronic states", "method": {"name": "r²SCAN+rVV10, with Löwdin's projections of the states", "program": "our DFT code", "known_error": "In our tests on 61 crystals, our DFT code and VASP agreed within 0.05 eV on a centre and 1 point on a share nine times in ten, but another choice of orbitals often changes a share by 10 to 60% of itself, and typically moves a centre by 0.1 eV, or by 0.3 for an early metal's d and 0.7 for a metal's p."}, "notes": ["Our DFT code projects the states on free atoms' orbitals, made orthogonal by Löwdin's method, and our own script averages over energy, so counts and shares are approximate.", "A shell's centre is the mean energy of the middle 80% of its filled states, over all its element's atoms, and its marks are the means around their 10% and 90% points. Its count includes its share of the bonds, so a formally empty shell has one too.", "Energies are from the valence-band top, and states are counted down to −12 eV, or −17 for S 3p and Cl 3p. A shell may have gaps between its marks, so its centre is a mean and needn't be a level. Weight in a distant band can pull a mark far out, and the centre too.", "The shares of the highest filled and the lowest empty state are means over any states that are degenerate with them. Those within 0.3 eV can differ, since a flatter band nearby can outweigh that state.", "The rest of the states lies in shells that aren't named, such as most elements' outer s, or in no orbital, as between the atoms. Most metals' empty p shells aren't projected on, so their neighbours' counts and shares take in part of that weight.", "These states are calculated without spin–orbit coupling, which would split Au 5d."], "caution": "The crystal's structure or ground state is in some doubt; see the notes after the results.", "structure": {"cell": {"a": 7.666, "b": 20.626, "c": 7.963, "beta": 111.66}, "sites": [["Au", "4e", 0, 0.1734, 0.25], ["Au", "4e", 0, 0.6769, 0.25], ["S", "8f", 0.1358, 0.0085, 0.7951], ["Cl", "8f", 0.0623, 0.3192, 0.4901], ["Cl", "8f", 0.1827, 0.1701, 0.0747], ["Cl", "8f", 0.2239, 0.0796, 0.6562]], "relaxed_in": "r²SCAN+rVV10", "starting_structure": "a calculated one from the Alexandria database"}, "values": {"filled_shells": {"Au 5d": {"electrons_per_atom": 9.3, "centre_eV": -3.09, "lower_mark_eV": -6.0, "upper_mark_eV": -0.9}, "S 3p": {"electrons_per_atom": 3.8, "centre_eV": -3.43, "lower_mark_eV": null, "upper_mark_eV": -0.4}, "Cl 3p": {"electrons_per_atom": 5.3, "centre_eV": -2.86, "lower_mark_eV": -5.9, "upper_mark_eV": -0.8}}, "shares_within_0.3_eV_of_the_valence_band_top_percent": {"Cl 3p": 46, "Au 5d": 27, "S 3p": 17, "the rest": 10}, "shares_within_0.3_eV_of_the_conduction_band_bottom_percent": {"Cl 3p": 60, "Au 5d": 33, "S 3p": 1, "the rest": 6}, "shares_of_the_highest_filled_state_percent": {"Cl 3p": 51, "Au 5d": 30, "S 3p": 8, "the rest": 10}, "shares_of_the_lowest_empty_state_percent": {"Cl 3p": 60, "Au 5d": 32, "S 3p": 3, "the rest": 5}}, "ground_state": {"method": "r²SCAN+rVV10", "program": "our DFT code", "energy_above_hull_meV_per_atom": 87, "magnetic_order": "none"}, "notes_on_the_results": {"notes": ["Part of S 3p lies far down, among the s bands, which pull its lower mark down to −8.9 eV, so that isn't given as a value.", "The remaining notes are on the crystal's structure and ground state.", "The crystal's relaxation moved far from the starting structure.", "In our tests on compounds of Rh, Ir, Pd, Pt or Au with oxygen or a halogen, so narrow a gap in r²SCAN+rVV10 was typically 45 to 65% narrower than HSE06's, which may itself be too wide."]}, "run_times": {"this_property": ["Our DFT code, r²SCAN+rVV10 single point with density of states (20 atoms, 100 k-points, 648-point k-mesh for the density of states): 1.9 min on 16 vCPUs (Intel Xeon)."]}}